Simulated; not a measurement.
{"material": "amorphous Zn₅₈Ga₂₄Mg₁₈ oxide", "nominal_atomic_percent": {"Ga": 11.32, "Mg": 8.49, "O": 52.83, "Zn": 27.36}, "how_its_cells_were_made": "The learned potential PET-MAD-S 1.6 cooled 6 melts of about 101 atoms (starting temperature 2600 to 3500 K) at 58 to 76 K/ps, with its pressure corrected to DFT's, to 45% of their starting temperature, and then to 300 K in a few ps. VASP, in r²SCAN+rVV10 without spin, then relaxed each glass's atoms and volume at 0 K. Springs kept the hot anions from pairing. So fast a quench leaves more disorder than a real glass has, and the composition may really crystallise or unmix.", "cell": "Number 3 of 6. One cell's values scatter about the glass's.", "atoms_in_the_cell": {"Ga": 10, "Mg": 9, "O": 51, "Zn": 27}, "structure": {"method": "A learned potential's quench, last relaxed in r²SCAN+rVV10 by our DFT code.", "cubic_cell_side_angstrom": 10.545, "positions_angstrom": {"Ga": [[4.57, 3.15, 1.69], [8.47, 10.29, 8.62], [5.82, 1.52, 6.59], [2.64, 0.5, 5.72], [5.8, 4.7, 7.45], [7.2, 7.66, 7.24], [1.26, 6.38, 2.9], [3.85, 6.31, 4.88], [0.85, 10.12, 8.39], [8.21, 2.09, 4.04]], "Mg": [[9.79, 4.67, 3.61], [0.2, 1.95, 9.77], [3.42, 3.3, 7.0], [3.15, 8.04, 0.07], [0.15, 2.45, 6.19], [2.81, 4.75, 9.52], [8.53, 4.72, 6.07], [3.61, 0.08, 8.75], [2.54, 3.2, 4.03]], "O": [[10.15, 6.68, 3.72], [8.27, 6.64, 6.09], [7.37, 0.92, 7.55], [2.1, 2.21, 5.76], [4.57, 1.59, 8.02], [4.46, 1.73, 0.54], [2.66, 6.69, 9.23], [4.44, 7.55, 1.47], [3.82, 7.77, 6.09], [5.57, 5.95, 4.49], [0.89, 7.1, 6.66], [9.13, 0.77, 10.0], [9.71, 5.85, 9.19], [10.34, 4.31, 5.58], [0.97, 6.92, 1.17], [7.7, 8.63, 8.68], [0.56, 8.72, 9.49], [5.45, 3.37, 6.15], [8.01, 1.73, 2.28], [4.48, 0.48, 5.65], [9.96, 9.8, 2.08], [4.43, 8.91, 9.26], [4.9, 9.61, 3.44], [6.88, 9.65, 0.76], [6.66, 6.41, 10.52], [7.13, 3.27, 9.99], [2.6, 7.22, 3.81], [2.42, 9.5, 1.21], [2.1, 1.98, 2.41], [3.49, 4.46, 0.89], [7.42, 7.54, 2.81], [5.79, 6.54, 7.62], [0.75, 3.78, 10.39], [1.23, 4.54, 3.09], [4.54, 2.73, 3.5], [6.81, 8.84, 5.86], [9.43, 9.19, 4.74], [4.5, 4.22, 8.63], [1.78, 0.8, 9.52], [7.59, 4.35, 7.69], [9.99, 2.58, 8.03], [6.88, 1.14, 4.93], [1.92, 9.9, 4.45], [8.99, 4.78, 1.71], [9.86, 10.25, 7.39], [7.95, 3.91, 4.35], [1.88, 4.25, 7.83], [9.76, 1.44, 4.78], [2.32, 9.97, 7.23], [3.06, 4.74, 5.35], [6.06, 4.34, 1.97]], "Zn": [[8.38, 0.17, 1.18], [7.76, 5.29, 9.43], [1.97, 8.41, 5.76], [0.09, 4.32, 8.49], [5.0, 9.16, 5.38], [5.94, 8.7, 2.08], [0.57, 8.91, 0.84], [1.68, 3.56, 1.47], [6.22, 8.4, 10.01], [10.34, 5.49, 0.5], [0.77, 7.03, 8.66], [5.93, 4.06, 4.18], [8.33, 10.39, 5.79], [0.13, 10.51, 3.82], [2.7, 0.84, 0.99], [7.49, 5.99, 1.71], [5.21, 0.93, 3.76], [3.16, 8.9, 2.87], [7.69, 3.29, 1.26], [4.96, 5.81, 0.99], [8.12, 2.51, 8.51], [4.03, 7.4, 8.03], [7.0, 7.22, 4.63], [9.92, 7.53, 5.55], [1.37, 5.23, 6.2], [9.17, 8.29, 2.99], [5.3, 2.59, 9.54]]}}, "density": {"method": "The volume that VASP's r²SCAN+rVV10 gave after the learned potential's quench.", "known_error": "It was 4% from the measured density (root mean square) in 45 oxide glasses and dense films.", "g_per_cm3": 4.95}, "thermal_conductivity": {"method": "Calculated by the harmonic theory of Allen and Feldman, in r²SCAN+rVV10 without spin, by our plane-wave PAW DFT code. That relaxed the cell's atoms again at its volume, to 0.003 eV/Å, and found its force constants by perturbation theory, at 500 eV and Γ. They were interpolated to 4×4×4 wavevectors, with the long-ranged forces of the Born charges. A mode's diffusivity sums its couplings to the others by the heat flux, and we gave that sum's delta function a Gaussian's standard deviation of 1.1 meV, which is four spacings of the lower half of the modes. The modes have Bose–Einstein statistics, and the structure is frozen at every temperature. Anharmonicity, the long free paths of sound waves, any electrons' heat and a film's interfaces are left out.", "known_error": "It usually reads low, and it failed its check on films. For about 55 bulk oxide glasses at room temperature, it gave a median 0.8 of the measured value, and 0.65 to 1.1 for eight in ten. About a quarter of those were measured as diffusivities, which we multiplied by our own heat capacities. For 19 oxide and nitride films the median was 0.8 too, but that range was 0.5 to 1.6, and it predicted the changes between one laboratory's films no better than assuming none. In–Zn and In–Ga–Zn oxides read 0.45 to 0.75, and no oxide of Hf or Zr could be checked. Other temperatures are nearly unchecked, and the cold values can be much lower still, as Si₃N₄'s was at 100 K.", "at_300_k_w_per_m_k": 0.808, "along_x_y_and_z_at_300_k_w_per_m_k": [0.796, 0.797, 0.83], "by_temperature_w_per_m_k": {"100 K": 0.469, "150 K": 0.607, "200 K": 0.7, "250 K": 0.763, "300 K": 0.808, "400 K": 0.861, "500 K": 0.891, "600 K": 0.908}}, "dielectric_response": {"method": "Perturbation theory in r²SCAN+rVV10 by our DFT code, on a shifted 2×2×2 mesh, with the ions' part from the harmonic modes at Γ. One soft mode can dominate that part in a cell.", "known_error": "These weren't themselves checked against measurements. In 356 oxide cells both constants were a median 2% above those of a method in VASP, whose static constant erred by about 25% against measured oxides. That one was 1.6 to 1.8 times too high for five of nine films with much La or Zr, and only 0.4 to 0.6 of the four highest measured constants, those of Nb₂O₅, SrTa₂O₆, LaLuO₃ and a bismuth borate.", "electronic_dielectric_constant": 3.75, "static_dielectric_constant": 12.8, "mean_born_charges_e": {"Ga": 2.74, "Mg": 2.03, "O": -1.98, "Zn": 2.05}}, "run_times": ["r²SCAN+rVV10 relaxation, perturbation theory with a field and Allen–Feldman sums in our DFT code (97 atoms): 637 s on 16 vCPUs (AMD EPYC)."]}